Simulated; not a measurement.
{"formula": "Ti2MoSi", "space_group": "P4/mmm", "property": "relaxed structure and formation energy", "method": {"name": "r²SCAN", "program": "dft", "known_error": "On alloys and other crystals with few anions or none in our tests, it missed measured formation enthalpies by 0.05 eV per atom and volumes by 1.5% on average. Its competing phases and elements may have used any of our builds. Put on one zero, their energies agreed within 0.13 meV per atom in nine of ten, but about one magnetic run in fifty ended in another state."}, "notes": ["A learned potential took the relaxation's first steps, and DFT finished it. No distortion of lower symmetry was looked for, except any that an order of spins or orbitals brings, so the crystal may be unstable against one.", "The hull is built from a list of measured and predicted phases of these elements, in the same method. Most of those were relaxed by a learned potential and then loosely by DFT, which in a few left the potential's cell as it was.", "In our tests the cohesive energies of 22 transition metals missed by 0.4 eV per atom on average, and a compound carries its elements' errors in proportion.", "The states at the Fermi level are averaged over about 0.1 eV.", "The formation energy is relative to ω-Ti (lower in r²SCAN than its usual form), bcc Mo and diamond Si.", "Our list of phases has no other structure of this formula, so none was compared."], "structure": {"cell": {"a": 4.209, "c": 3.379}, "sites": [["Ti", "2e", 0, 0.5, 0.5], ["Mo", "1a", 0, 0, 0], ["Si", "1c", 0.5, 0.5, 0]], "relaxed_in": "r²SCAN", "before_relaxation": {"source": "a calculated one from the Alexandria database", "space_group": "P4/mmm", "cell": {"a": 4.228, "c": 3.376}, "sites": [["Ti", "2e", 0, 0.5, 0.5], ["Mo", "1a", 0, 0, 0], ["Si", "1c", 0.5, 0.5, 0]]}}, "values": {"formation_energy_eV_per_atom": -0.525, "energy_above_hull_meV_per_atom": 57, "cohesive_energy_eV_per_atom": 5.44, "band_gap_eV": 0.0, "states_at_fermi_level_per_eV_per_atom": 0.38, "unenhanced_sommerfeld_coefficient_mJ_per_K2_per_mol_of_atoms": 0.89, "density_g_per_cm3": 6.1, "volume_Å3_per_atom": 14.97, "magnetic_order": "none", "dimensions_of_bonding": 3, "is_polar": false, "nearest_neighbours_Å": {"Ti–Mo": 2.7, "Ti–Si": 2.7}, "neighbours": {"Ti": "4 Mo at 2.70 Å, 4 Si at 2.70 Å and 6 Ti (4 at 2.98 and 2 at 3.38 Å)", "Mo": "8 Ti at 2.70 Å, 4 Si at 2.98 Å and 2 Mo at 3.38 Å", "Si": "8 Ti at 2.70 Å and 4 Mo at 2.98 Å"}, "shortest_distances_of_other_pairs_Å": {"Si–Si": 3.38}, "lowest_mixture_of_other_formulas": [{"formula": "Ti5Si3", "space_group": "P6_3/mcm", "share_of_atoms": 0.667, "formation_energy_eV_per_atom": -0.802, "structure_is_from": "the Materials Project"}, {"formula": "TiMo4", "space_group": "R-3m", "share_of_atoms": 0.208, "formation_energy_eV_per_atom": -0.137, "structure_is_from": "OQMD"}, {"formula": "TiMo2", "space_group": "I4/mmm", "share_of_atoms": 0.125, "formation_energy_eV_per_atom": -0.147, "structure_is_from": "OQMD"}], "energy_above_that_mixture_meV_per_atom": 57}, "notes_on_the_results": {"notes": ["No lower state came from starting with parallel spins."]}, "run_times": {"relaxation_and_ground_state": ["The learned potential PET-MAD, first guess at the structure, which DFT may not use (4 atoms): 8 s on 4 vCPUs (AMD EPYC).", "r²SCAN single point, 4 runs (4 atoms): from 5 s (144 k-points, spin-polarised) to 10 s (504 k-points, spin-polarised, light settings) on 4 vCPUs (Intel Xeon), summing to 31 s.", "r²SCAN relaxation (4 atoms, 600 k-points, 5 steps): 13 s on 4 vCPUs (Intel Xeon).", "r²SCAN relaxation (4 atoms, 3,388 k-points, 4 steps): 9 s on 16 vCPUs (Intel Xeon).", "r²SCAN single point with band energies (4 atoms, 700 k-points, bands at 326 k-points): 13 s on 4 vCPUs (Intel Xeon).", "Together these used 6.7 vCPU-minutes."]}}